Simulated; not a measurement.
{"formula": "Cs3(BH4)(B12H12)", "space_group": "P23", "property": "Raman spectrum", "method": {"name": "harmonic modes at Γ, from force constants, Born charges and Raman tensors by perturbation theory in r²SCAN, with Placzek's formula for a powder's areas at 532 nm and 300 K, off resonance", "program": "The DFT code, with our own scripts for the modes, their symmetries and their areas", "known_error": "In our tests on 40 insulators, half of 110 measured Raman lines were met within 1.4%, and nine in ten within 7%; none of those crystals had an imaginary mode at Γ."}, "notes": ["Strongest means of largest area. Widths aren't calculated, and a narrow line may stand taller.", "A mode whose frequency is imaginary or zero has no Raman strength.", "Only a few kinds of bond are examined in naming a mode's motion, so it may also stretch others.", "Polar modes are given at their transverse frequencies, with only the Raman area that is scattered within about 15 cm⁻¹ of those. Their longitudinal and oblique waves scatter at other frequencies, and are left out of the lines, the total and the shares.", "A negative frequency is an imaginary one.", "Stability away from Γ wasn't calculated.", "The remaining notes are on the crystal's structure and ground state.", "The gap in r²SCAN is typically 20 to 30% too narrow, by our tests."], "caution": "Some of these results are doubtful; see the notes after them.", "structure": {"cell": {"a": 7.804}, "sites": [["Cs", "3c", 0, 0.5, 0.5], ["B", "1b", 0.5, 0.5, 0.5], ["B", "12j", 0, 0.1132, 0.184], ["H", "4e", 0.4089, 0.4089, 0.4089], ["H", "12j", 0, 0.1893, 0.3166]], "relaxed_in": "r²SCAN", "starting_structure": "a calculated one from the Materials Cloud three-dimensional crystals database, as copied in the data set Massive Atomic Diversity"}, "values": {"lines_allowed_by_symmetry": 38, "strongest_line_cm-1": null, "strongest_line_percent_of_area": null, "strongest_line_efficiency_1e-9_per_cm_per_sr": null, "total_efficiency_1e-9_per_cm_per_sr": null, "lines": [{"frequency_cm-1": -61, "symmetry": "T", "area_percent_of_strongest": null, "kinetic_energy_and_motion": "B 78%, H 22%; turns B₁₂H₁₂ groups"}, {"frequency_cm-1": 21, "symmetry": "T", "area_percent_of_strongest": null, "kinetic_energy_and_motion": "Cs 78%, B 20%"}, {"frequency_cm-1": 34, "symmetry": "T", "area_percent_of_strongest": null, "kinetic_energy_and_motion": "Cs 95%"}, {"frequency_cm-1": 89, "symmetry": "T", "area_percent_of_strongest": null, "kinetic_energy_and_motion": "B 48%, Cs 46%"}, {"frequency_cm-1": 100, "symmetry": "T", "area_percent_of_strongest": null, "kinetic_energy_and_motion": "B 67%, H 24%; shifts BH₄ groups"}, {"frequency_cm-1": 219, "symmetry": "T", "area_percent_of_strongest": null, "kinetic_energy_and_motion": "H 100%; turns BH₄ groups"}, {"frequency_cm-1": 539, "symmetry": "E", "area_percent_of_strongest": null, "kinetic_energy_and_motion": "B 83%, H 17%; stretches B–B antisymmetrically"}, {"frequency_cm-1": 549, "symmetry": "T", "area_percent_of_strongest": null, "kinetic_energy_and_motion": "B 85%, H 15%; stretches B–B antisymmetrically"}, {"frequency_cm-1": 585, "symmetry": "T", "area_percent_of_strongest": null, "kinetic_energy_and_motion": "B 82%, H 18%; stretches B–B antisymmetrically"}, {"frequency_cm-1": 603, "symmetry": "E", "area_percent_of_strongest": null, "kinetic_energy_and_motion": "B 89%; stretches B–B antisymmetrically"}, {"frequency_cm-1": 670, "symmetry": "T", "area_percent_of_strongest": null, "kinetic_energy_and_motion": "B 62%, H 38%; stretches B–B antisymmetrically"}, {"frequency_cm-1": 693, "symmetry": "A", "area_percent_of_strongest": null, "kinetic_energy_and_motion": "B 65%, H 35%; stretches B–B antisymmetrically"}, {"frequency_cm-1": 708, "symmetry": "T", "area_percent_of_strongest": null, "kinetic_energy_and_motion": "H 54%, B 46%"}, {"frequency_cm-1": 734, "symmetry": "A", "area_percent_of_strongest": null, "kinetic_energy_and_motion": "H 75%, B 25%; bends B₁₂H₁₂ groups"}, {"frequency_cm-1": 750, "symmetry": "T", "area_percent_of_strongest": null, "kinetic_energy_and_motion": "H 65%, B 35%; bends B₁₂H₁₂ groups"}, {"frequency_cm-1": 752, "symmetry": "T", "area_percent_of_strongest": null, "kinetic_energy_and_motion": "H 59%, B 41%; bends B₁₂H₁₂ groups"}, {"frequency_cm-1": 776, "symmetry": "A", "area_percent_of_strongest": null, "kinetic_energy_and_motion": "B 91%; stretches B–B symmetrically"}, {"frequency_cm-1": 778, "symmetry": "E", "area_percent_of_strongest": null, "kinetic_energy_and_motion": "H 72%, B 28%; bends B₁₂H₁₂ groups"}, {"frequency_cm-1": 791, "symmetry": "T", "area_percent_of_strongest": null, "kinetic_energy_and_motion": "B 82%, H 18%; stretches B–B"}, {"frequency_cm-1": 858, "symmetry": "A", "area_percent_of_strongest": null, "kinetic_energy_and_motion": "B 75%, H 25%; stretches B–B antisymmetrically"}, {"frequency_cm-1": 873, "symmetry": "T", "area_percent_of_strongest": null, "kinetic_energy_and_motion": "B 72%, H 28%; stretches B–B antisymmetrically"}, {"frequency_cm-1": 916, "symmetry": "E", "area_percent_of_strongest": null, "kinetic_energy_and_motion": "H 83%, B 17%; bends B₁₂H₁₂ groups"}, {"frequency_cm-1": 919, "symmetry": "T", "area_percent_of_strongest": null, "kinetic_energy_and_motion": "H 62%, B 38%; bends B₁₂H₁₂ groups"}, {"frequency_cm-1": 935, "symmetry": "T", "area_percent_of_strongest": null, "kinetic_energy_and_motion": "H 67%, B 33%; bends B₁₂H₁₂ groups"}, {"frequency_cm-1": 935, "symmetry": "T", "area_percent_of_strongest": null, "kinetic_energy_and_motion": "H 80%, B 20%; bends B₁₂H₁₂ groups"}, {"frequency_cm-1": 938, "symmetry": "A", "area_percent_of_strongest": null, "kinetic_energy_and_motion": "H 65%, B 35%; bends B₁₂H₁₂ groups"}, {"frequency_cm-1": 960, "symmetry": "E", "area_percent_of_strongest": null, "kinetic_energy_and_motion": "B 75%, H 25%; stretches B–B"}, {"frequency_cm-1": 962, "symmetry": "T", "area_percent_of_strongest": null, "kinetic_energy_and_motion": "B 59%, H 41%; stretches B–B"}, {"frequency_cm-1": 1067, "symmetry": "T", "area_percent_of_strongest": null, "kinetic_energy_and_motion": "H 50%, B 50%"}, {"frequency_cm-1": 1088, "symmetry": "T", "area_percent_of_strongest": null, "kinetic_energy_and_motion": "H 83%, B 17%; bends BH₄ groups"}, {"frequency_cm-1": 1216, "symmetry": "E", "area_percent_of_strongest": null, "kinetic_energy_and_motion": "H 100%; bends BH₄ groups"}, {"frequency_cm-1": 2302, "symmetry": "A", "area_percent_of_strongest": null, "kinetic_energy_and_motion": "H 100%; stretches B–H symmetrically"}, {"frequency_cm-1": 2311, "symmetry": "T", "area_percent_of_strongest": null, "kinetic_energy_and_motion": "H 90%; stretches B–H antisymmetrically"}, {"frequency_cm-1": 2594, "symmetry": "T", "area_percent_of_strongest": null, "kinetic_energy_and_motion": "H 92%; stretches B–H"}, {"frequency_cm-1": 2597, "symmetry": "T", "area_percent_of_strongest": null, "kinetic_energy_and_motion": "H 92%; stretches B–H"}, {"frequency_cm-1": 2608, "symmetry": "T", "area_percent_of_strongest": null, "kinetic_energy_and_motion": "H 91%; stretches B–H"}, {"frequency_cm-1": 2608, "symmetry": "E", "area_percent_of_strongest": null, "kinetic_energy_and_motion": "H 92%; stretches B–H"}, {"frequency_cm-1": 2646, "symmetry": "A", "area_percent_of_strongest": null, "kinetic_energy_and_motion": "H 91%; stretches B–H"}], "optical_modes_by_where_symmetry_allows_them": {"Raman": "7A + 7E", "Raman and infrared": "24T"}, "mean_electronic_permittivity": 2.37}, "ground_state": {"method": "r²SCAN", "program": "dft", "energy_above_hull_meV_per_atom": 33, "magnetic_order": "none"}, "notes_on_the_results": {"notes": ["Its lines under 50 cm⁻¹ aren't counted among the strongest, in the shares or in the efficiencies. They lie close to the laser's own line, and their areas go nearly as the inverse square of an unsure frequency. As calculated, and in percent of the strongest line above 50 cm⁻¹, those areas are under 1 at 21 and under 1 at 34 cm⁻¹.", "By the unsettled areas, the line of largest area above 50 cm⁻¹, at 2646 cm⁻¹ and of symmetry A, has an efficiency of 140 × 10⁻⁹ per cm and steradian, and 27% of the area of all the transverse lines above 50 cm⁻¹. Together, they have 522 × 10⁻⁹ per cm and steradian.", "The line at 2597 cm⁻¹ is 79% as strong as the strongest, so the calculation's error could make them change places.", "No strongest line or area counts as a value, since the structure is unstable as calculated.", "In the vibration at 2646 cm⁻¹, with the largest move of an atom taken as 0.1 Å, the first-order changes of length include 0.00 to +0.11 Å for B–H (1.19 to 1.23 Å long, and changing most at 1.19) and −0.09 to 0.00 Å for Cs–H (2.82 to 3.35 Å long, and changing most at 2.82).", "For the three strongest lines above 50 cm⁻¹ by the unsettled areas, the sites with at least 15% of the kinetic energy are: H2 (91%) in the A line at 2646 cm⁻¹; H2 (92%) in the T line at 2597 cm⁻¹; B2 (91%) in the A line at 776 cm⁻¹. An element's sites are numbered in the structure's order.", "An imaginary frequency means that in r²SCAN the crystal would distort along that vibration. Moving the atoms along the vibration at 61i cm⁻¹ would lower the space group to R3 or P2, or further, depending on how its components are combined."]}, "run_times": {"this_property": ["r²SCAN DFPT Γ-point phonons, permittivity and Born charges with their ground state (32 atoms, 3×3×3 k-mesh, further k-points of its own for the field's response): 51 s on 16 vCPUs (AMD EPYC).", "r²SCAN DFPT Raman tensors and χ⁽²⁾ with their ground state (32 atoms, 2×2×2 k-mesh, 3×3×3 k-mesh for the density and further k-points of its own for the field's response): 40 s on 16 vCPUs (AMD EPYC).", "Together these used 24 vCPU-minutes."]}}